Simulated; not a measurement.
{"formula": "BaSb", "space_group": "Pbca", "property": "Mössbauer parameters", "of": {"nucleus": "121Sb"}, "method": {"name": "r²SCAN+rVV10", "program": "dft", "known_error": "In our tests its isomer shifts missed 16 measured ones by 0.5 mm/s on average, and its quadrupole couplings missed 83 measured ones of various elements, three of them Sb's, by 10% in the median."}, "notes": ["The parameters are for atoms at rest. Velocities are for the γ ray of 37.13 keV. The coupling is eQVzz, for the ground level's tabulated quadrupole moment Q of −543 mb (Stone, IAEA, INDC(NDS)-0833, 2021).", "The isomer shift is against InSb, from the density at the nucleus by a straight line that is fitted to the measured shifts of 16 sites. In our tests that line put InSb itself at +0.47 mm/s, and not at zero. How well it ranks similar crystals hasn't been tested.", "Spin–orbit coupling is left out, which can move the gradients at and beside Sb. In our tests it moved some heavy elements' by next to nothing, and Bi's in Bi₂Se₃ by over half.", "The remaining notes are on the crystal's structure and ground state.", "Without spin–orbit coupling, a narrow gap in r²SCAN+rVV10 of a compound of Sb, Te, Hg or Tl can be too wide as well as too narrow."], "caution": "The crystal's structure or ground state is in some doubt; see the notes after the results.", "values": {"sites": {"Sb": {"isomer_shift_mm_per_s": 0.32, "quadrupole_coupling_mm_per_s": -18.47, "Vzz_1e21_V_per_m2": 42.1, "asymmetry": 0.08, "Vzz_axis": "towards a neighbouring Sb"}}}, "structure": {"cell": {"a": 6.516, "b": 9.283, "c": 11.003}, "sites": [["Ba", "8c", 0.1347, 0.1947, 0.1205], ["Sb", "8c", 0.1383, 0.0219, 0.3997]], "relaxed_in": "r²SCAN+rVV10", "starting_structure": "a calculated one from the Alexandria database"}, "ground_state": {"method": "r²SCAN+rVV10", "program": "dft", "energy_above_hull_meV_per_atom": 57, "magnetic_order": "none"}, "notes_on_the_results": {"notes": ["By Löwdin's projections, Sb's valence shell holds 1.57 s and 3.75 p electrons, of which the p orbital along the axis of Vzz holds 0.94 electrons, and the two across it 1.41 each on average. These counts move charge from anions to cations, so they compare only between sites with like neighbours, and to about 0.03 electron. In our tests such counts followed large changes of a gradient, but not always those of about 10%. In a few test crystals an s electron was worth about −19 mm/s of shift, and a p electron +1.", "The remaining notes are on the crystal's structure and ground state.", "Another structure of this formula, one from OQMD in space group P-62m, lies 55 meV per atom below the crystal."]}, "run_times": {"this_property": ["r²SCAN+rVV10 single point with electric field gradients (16 atoms, 60 k-points): 17 s on 16 vCPUs (Intel Xeon).", "r²SCAN+rVV10 single point (16 atoms, 60 k-points): 19 s on 16 vCPUs (Intel Xeon).", "Together these used 9.6 vCPU-minutes."]}}